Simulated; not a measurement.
{"formula": "Cu2InGaO4", "space_group": "P-3m1", "property": "doping limits", "method": {"name": "r²SCAN supercells of the charged native defects, at one k-point, corrected for their size, and set against HSE06's band edges", "program": "VASP 6.6.1, with our DFT code for the band edges and the permittivity, and pydefect 0.10.1 for the correction", "known_error": "Where two crystals' limits differed by 0.75 eV or more, the one with the lower value had reached the higher measured carrier density in 26 of 26 p-type pairs, mostly against three oxides, and 36 of 47 n-type ones, and in wide gaps the limits can be too hopeful by 0.7 eV or more."}, "notes": ["The limits are from vacancies of Cu, In, Ga and O; interstitial Cu, In, Ga and O; the antisites O on Cu, O on Ga, O on In, Cu on O, Ga on O, Ga on Cu, In on O, In on Cu, Cu on Ga, Cu on In, Ga on In and In on Ga. Net charges are in brackets, with any spin. With its electrons paired, each is taken at its usual charges, or, if it has none, at growing charges of both signs, up to one that is too great for it, and beyond 4 only as far as its ions' full charges lead. Unpaired electrons are tried where one of those states has a level for them. A listed state needn't be the defect's stable one anywhere in the gap, and at a high charge may include carriers that the host traps beside it. The supercell has 96 atoms, and its images lie 10.9 Å apart. There, at one mean-value k-point, away from Γ, VASP relaxed 133 defect structures with PBEsol, and then, with r²SCAN, each defect's best at each charge that it held. A relaxation stops, often at its first step in the second functional, once it is predicted to gain under 4 meV more in the first or 8 meV in the second, and that gain is counted. One that runs out of steps may have up to 50 meV left. The size correction (after Kumagai and Oba) uses a static permittivity of 6.7 to 11.0 by axis.", "A limit is the Fermi level at which the first of these native defects costs nothing, and says nothing of whether a dopant dissolves or is shallow.", "The remaining notes are on the crystal's structure and ground state.", "r²SCAN binds monovalent Cu in oxides too weakly against divalent Cu and the metal, by about 0.1 eV for each Cu atom in our test against measurement. So it makes Cu₂O unstable against CuO and Cu, though the real one is stable.", "r²SCAN puts Cu's and Ag's filled d levels too high, so such a compound's gap is typically 0.8 to 1.5 eV too narrow, and can close."], "caution": "Some of these results are doubtful; see the notes after them.", "structure": {"cell": {"a": 3.132, "c": 11.548}, "sites": [["Cu", "2d", "1/3", "2/3", 0.2584], ["In", "1a", 0, 0, 0], ["Ga", "1b", 0, 0, 0.5], ["O", "2d", "1/3", "2/3", 0.0992], ["O", "2d", "1/3", "2/3", 0.4177]], "relaxed_in": "r²SCAN", "starting_structure": "a calculated one from the Open Quantum Materials Database"}, "values": {"host_band_gap_eV": 1.86, "p_type_limit_above_valence_band_eV": -0.43, "n_type_limit_below_conduction_band_eV": 0.74, "growth_for_these_limits": "the only one that competing phases leave"}, "ground_state": {"method": "r²SCAN", "program": "our DFT code", "energy_above_hull_meV_per_atom": 66, "magnetic_order": "none"}, "notes_on_the_results": {"notes": ["Aligned by the mean electrostatic potential, HSE06's valence-band top lies 0.80 eV below r²SCAN's, and its conduction-band bottom 0.24 eV above r²SCAN's, whose gap is 0.83 eV with the supercell's settings. The chemical potentials are bounded by the crystal's competing phases, calculated in our DFT code with r²SCAN at 0 K, and by O₂ at 1000 K and 1 bar, with free energies from CODATA and the NIST-JANAF tables. Any lower form of its own formula is ignored. These energies put the crystal 66 meV per atom above its competing phases of other formulas, so it is taken as level with them, which narrows the chemical potentials' range or fixes them. No growth is in equilibrium with so unstable a crystal. Its own atoms' chemical potentials are on average 0.07 eV higher than those that are used, and one element's may be many times that, which could shift a limit either way.", "p-type limit: −0.43 eV, counted from the valence-band top into the gap, and so inside the band. Only with the Fermi level there would In on Cu (2+) cost nothing. This is with chemical potentials, counted from the elements at 0 K, of 0.00 eV for Cu, −2.31 eV for In, −2.95 eV for Ga and −1.54 eV for O, in equilibrium with elemental Cu, solid CuO from the Materials Project, solid In₂O₃ from the Materials Project and solid CuGaO₂ from the Materials Project.", "In that growth, with the Fermi level at the valence-band top, the formation energies, in the order in which the donors would pin it, are 0.86 eV for In on Cu (2+), 1.20 eV for Ga on Cu (2+), 2.38 eV for interstitial In (3+), 2.66 eV for interstitial Ga (3+), 0.92 eV for interstitial Cu (+), 1.90 eV for the O vacancy (2+), 3.31 eV for In on O (3+), 2.53 eV for interstitial In (2+, spin 1/2), 3.97 eV for Ga on O (3+), 2.84 eV for interstitial Ga (2+, spin 1/2), 1.52 eV for In on Cu (+, spin 1/2), 1.78 eV for Ga on Cu (+, spin 1/2), 4.21 eV for Ga on O (2+, spin 1/2), 4.52 eV for In on O (2+, spin 1/2), 2.40 eV for the O vacancy (+, spin 1/2), 2.54 eV for Cu on O (+), 3.15 eV for interstitial In (+), 3.43 eV for interstitial Ga (+), 4.94 eV for Ga on O (+) and 5.44 eV for In on O (+). In on Cu (2+) has 2 O at 2.03 Å, where Cu had 2 O at 1.84 Å, and lies 0.8 Å off the site.", "n-type limit: 0.74 eV, counted from the conduction-band bottom into the gap. With the Fermi level there, Cu on In (−, spin 1/2) costs nothing. This is in the same growth.", "In that growth, with the Fermi level at the conduction-band bottom, the formation energies, in the order in which the acceptors would pin it, are −0.74 eV for Cu on In (−, spin 1/2), −0.54 eV for Cu on Ga (−, spin 1/2), 0.12 eV for the Cu vacancy (−), 0.83 eV for the In vacancy (3−), 1.10 eV for the Ga vacancy (3−), 1.85 eV for O on Ga (3−, spin 1), 2.50 eV for O on Ga (4−, spin 1/2), 1.77 eV for interstitial O (2−), 1.89 eV for the In vacancy (2−, spin 1/2), 2.11 eV for the Ga vacancy (2−, spin 1/2), 1.11 eV for interstitial O (−, spin 1/2), 2.89 eV for O on Ga (2−, spin 3/2), 4.65 eV for O on In (3−), 4.59 eV for O on In (2−, spin 1/2), 3.58 eV for O on Cu (−), 5.40 eV for O on Ga (−, spin 1), 5.93 eV for O on In (−, spin 1) and 8.11 eV for Ga on O (−). Where a defect costs more at a greater charge, by these energies it never takes that charge with the Fermi level in the gap. For Cu on Ga (2−) and Cu on In (2−) there is only a rough estimate from PBEsol, by which each would pin the Fermi level later. Cu on In (−, spin 1/2) has 6 O at 1.98 to 2.17 Å, where In had 6 O at 2.14 Å.", "O on Cu (+), O on Ga (+), O on In (+), Cu on O (3+), Cu on O (2+), Ga on O (5+), Ga on O (4+), In on O (5+) and In on O (4+) are left out, since each doesn't hold that charge here, and takes electrons from the valence band or from distant atoms. O on Cu (3−), O on Cu (2−), O on Ga (5−), O on In (5−), O on In (4−), Cu on O (−), Ga on O (3−), Ga on O (2−), Ga on In (2−), Ga on In (−), In on O (−), In on Ga (2−) and In on Ga (−) are left out, since each doesn't hold that charge here, and gives electrons to the conduction band or to distant atoms. Whether a defect holds a charge was tested only in PBEsol or r²SCAN, so a state that is left out might be held with the Fermi level between r²SCAN's band edge and HSE06's. The p-type limit lies beyond r²SCAN's own band edge, so such a state could pin the Fermi level sooner. A hole or an electron in a wide orbital that is made of a band's own states is taken to move with that band's edge from r²SCAN to HSE06. The formation energies above include that change, which is 0.80 eV for the Ga vacancy (2−, spin 1/2), 0.80 eV for the In vacancy (2−, spin 1/2), 0.80 eV for O on Ga (−, spin 1), 0.80 eV for O on Ga (2−, spin 3/2) and 0.80 eV for O on In (−, spin 1)."]}, "run_times": {"this_property": ["Our DFT code, r²SCAN single point (8 atoms, 144 k-points): 7 s on 4 vCPUs (Intel Xeon Platinum 8488C).", "Our DFT code, HSE06 single point with band energies (8 atoms, 225 k-points, bands at 3 k-points): 48 s on 16 vCPUs (AMD EPYC).", "Our DFT code, r²SCAN single point with band energies (8 atoms, 225 k-points, bands at 4 k-points): 7 s on 4 vCPUs (AMD EPYC).", "Our DFT code, r²SCAN DFPT Γ-point phonons, permittivity and Born charges with their ground state (8 atoms, 225 k-points, further k-points of its own for the field's response): 33 s on 16 vCPUs (AMD EPYC).", "pydefect, finite-size charge corrections, 176 runs: 2 to 4 s each on 4 vCPUs, summing to 7.1 min.", "Its runs, timed or not, include those on the perfect crystal, and any on an element, but not those behind its hull of competing phases."]}}